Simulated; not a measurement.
{"formula": "Ti4Au3Zn2", "space_group": "C2/m", "property": "altermagnetism and spin splitting", "method": {"name": "r²SCAN", "program": "dft", "known_error": "Its classing of a given order agreed with a second analysis for all 137 antiferromagnets in our tests, so it is as sure as the calculated order and structure."}, "notes": ["The values leave out spin–orbit coupling.", "The remaining notes are on the crystal's structure and ground state.", "r²SCAN can give a metal moments that are too large, or that the real one lacks, and can choose the wrong order."], "values": {"is_altermagnet": false, "largest_spin_moment_within_a_sphere_μB": 0.72}, "structure": {"cell": {"a": 11.676, "b": 4.06, "c": 6.464, "beta": 107.76}, "sites": [["Ti", "4i", 0.1131, 0, 0.6597], ["Ti", "4i", 0.3327, 0, 0.9983], ["Au", "2a", 0, 0, 0], ["Au", "4i", 0.4354, 0, 0.662], ["Zn", "4i", 0.2231, 0, 0.3183]], "relaxed_in": "r²SCAN", "starting_structure": "a calculated one from the Alexandria database"}, "ground_state": {"method": "r²SCAN", "program": "dft", "energy_above_hull_meV_per_atom": 97, "magnetic_order": "antiferromagnetic"}, "notes_on_the_results": {"notes": ["In the calculated order, spins are parallel out to 2.81 Å, and opposed in all of the Ti1–Ti1 pairs at 4.06 Å and in half at 4.76 Å. That leaves out the Ti atoms with smaller moments. An element's sites are numbered as they come in the structure. The real crystal's pattern can be another.", "It isn't an altermagnet, since a translation takes one spin's atoms to the other's, which makes the two spins' bands the same at every k-point. None of the orders that were searched is one."]}}